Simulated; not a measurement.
{"title": "On β-PbF₂(111), SiCl₂(CH₃)₂ hands one Cl to one Pb atom, and leaves with one of the surface's halogen atoms", "sort": "barrier of a ligand exchange", "process": "A model of a step in thermal atomic layer etching. Materials and reagents are varied systematically, so this pair needn't be a known or workable etch.", "equation": "F* + SiCl₂(CH₃)₂ → Cl* + SiFCl(CH₃)₂", "notation": "A star marks what is bound to the surface. Each gas is the one written molecule, though some would condense or form dimers, as those of Al and Ga do strongly.", "surface": "β-PbF₂(111). The reacting atom is one of the top Pb atoms, chosen for its low coordination. It starts with 7 F as neighbours, of which no F is terminal. Only paths that hand the ligand to that atom were searched.", "series": [{"series": "On fluorides and fluorinated surfaces, SiCl₂(CH₃)₂ hands one Cl to a metal atom, and leaves with one of the surface's halogen atoms", "what_changes": "the surface", "here": "β-PbF₂(111)"}, {"series": "On the (111) face of a fluorite difluoride, SiCl₂(CH₃)₂ hands one Cl to a metal atom, and leaves with one of the surface's halogen atoms", "what_changes": "the compound", "here": "PbF₂"}, {"series": "On β-PbF₂(111), a reagent hands one Cl to one Pb atom, and leaves with one of the surface's halogen atoms", "what_changes": "the reagent", "here": "SiCl₂(CH₃)₂"}, {"series": "On β-PbF₂(111), a compound of Si hands one Cl to one Pb atom, and leaves with one of the surface's halogen atoms", "what_changes": "the ligands that stay", "here": "SiCl₂(CH₃)₂"}], "method": {"slab": "The slab was cut from the crystal, at r²SCAN+rVV10's lattice, as a stoichiometric and nonpolar one whose ending the learned potential PET-MAD chose. Both its sides were relaxed in r²SCAN+rVV10 before its lowest atoms were held. For this record DFT relaxed all but the 18 held atoms of the slab's 81 (Pb₂₇F₅₄), in a periodic cell of 12.50 by 12.50 Å at 60° (1.35 nm²) that is 27.5 Å high.", "dft": "Plane-wave PAW DFT, with a cutoff of 570 eV (around which the plane waves fade out), the Γ point alone, Gaussian smearing of 0.02 eV and a dipole correction. Each gas is one molecule in a box, at the same cutoff. Structures were converged on r²SCAN+rVV10's own forces, to 0.03 eV/Å unless a doubt says otherwise, by our optimiser, in which a learned potential only chooses the next point. Each energy is then a single point with a search for lower electronic states, magnetic ones included. The values in HSE06-D3(BJ), rev-vdW-DF2, RPBE and ωB97M-V are such single points on r²SCAN+rVV10's structures, and not those methods' own minima or saddles. RPBE has no dispersion term, so can put a state that dispersion binds, as it does a large adsorbed molecule, far too high.", "search": "Paths were searched with the potential PET-MAD (PET-MAD-S 1.6, learned from r²SCAN without spin), with D3(BJ) added. From 32 choices of reacting atoms it relaxed 224 poses with the bonds half made, tried to climb from 38 of them to saddles, and drove the bonds from 20 other starts, and found 19 paths, repeats included. The choices were of these sorts: Si goes to a bridging F of the same Pb atom; Si goes to a bridging F that isn't bonded to that Pb atom. 7 of the lowest paths were then tried in DFT. The record gives one that runs downhill from the gas if there is one, and otherwise the lowest, preferring those without side reactions. Each saddle has a negative curvature in DFT, and was followed down on both sides. A lower path, or another reaction altogether, may exist. Any barrier between the gas and the path's start wasn't searched for in DFT. Where a path's products lie above its saddle, it was ranked mostly by their energy in the potential. The potential also searched for deeper bound states, from about 30 starts in which the ligand had already passed.", "zero_point_terms": "They are harmonic, from the vibrations of 16 atoms at and around the reacting bonds, with all the others held.", "warnings": "The optimiser's points go through the program's interface for dynamics, which can warn of a trajectory's energy whenever the search jumps to an unrelated structure. A real change of electronic state at a given structure shows against its single point, and is then listed as a doubt."}, "known_errors": ["This sort missed our check against the temperatures at which chlorosilanes begin to exchange Cl for F on fluoride powders, which tests only an order. Over 14 cases, the path's highest point over the free reagent in r²SCAN+rVV10 put 16 of 22 like pairs (73%) in the measured order, where the mark was 75% and chance gives 50%. No other reagent or sort of surface was tested. Si(CH₃)₄, which doesn't react, lay above SiCl₄ on 5 of the 5 fluorides that have both values, where the mark was 5 of 6. No single step's measured barrier was found.", "A search with twice the effort and another seed led DFT to a highest saddle or a product over 0.1 eV lower in 8 of 28 repeated cases (by up to 1.19 eV), and to another sort of outcome in 3. On bare oxides alone, it found a lower one in 4 of 7. A finer k-mesh changed 14 cases' energies by 0.003 eV on average (0.4% of their mean size), and by at most 0.01.", "Molecules and crystals passed our check of the changes between like cases, against measured or tabulated enthalpies, which include the vibrations that these energies lack. r²SCAN+rVV10's mean errors, with their shares of the enthalpies' mean size, were 0.17 eV (5%) for 19 sublimations of halides, 0.10 eV (9%) for 13 gaseous dimers and adducts, 0.31 eV (33%) for 9 gas reactions that each exchange two to four F for Cl (half of it from InF₃ alone) and 0.33 eV (35%) for 4 reactions that form gaseous acetylacetonates. In the first two groups its values mostly lie above the enthalpies. On r²SCAN+rVV10's structures the four shares were 4, 8, 50 and 52% in HSE06-D3(BJ); 11, 10, 39 and 46% in rev-vdW-DF2; 43, 42, 41 and 53% in RPBE; 4, 5, 35 and 24% in ωB97M-V.", "Energies are electronic ones, extrapolated to no smearing, with no zero-point, thermal or entropy terms and no spin–orbit coupling. They hold for this slab and coverage, and the slab's size wasn't varied for this case."], "doubts": ["Some of these results are doubtful; see the notes after them."], "reacting_bonds": {"site_and_mechanism": "Si goes to a bridging F that isn't bonded to that Pb atom", "bonds_to_form": ["Cl84–Pb26", "Si82–F67"], "bonds_to_break": ["Si82–Cl84"]}, "outcome": "One saddle was found on the path. After that the atoms had to be dragged into the product's bonding, and fell out of it when they were let go, so the path's end is no minimum. Off this path, a larger rise is the leaving molecule's desorption (with any later settling of the surface), after the exchange, from the most strongly bound state that a separate search found.", "values": [{"quantity": "barrier", "definition": "The energy of the saddle less that of the path's start.", "eV": {"r²SCAN+rVV10": 0.21, "HSE06-D3(BJ)": 0.26, "rev-vdW-DF2": 0.28, "RPBE": 0.52, "ωB97M-V": 0.19}, "agreement": "The slab's 4 methods with dispersion span 0.09 eV, or 43% of r²SCAN+rVV10's value.", "zero_point_term_to_add_eV": {"r²SCAN+rVV10": 0.01}}, {"quantity": "saddle's energy from the gas", "definition": "The energy of the saddle less that of the reactants apart. It's negative where the saddle lies below the gas's level.", "eV": {"r²SCAN+rVV10": -0.27, "HSE06-D3(BJ)": -0.26, "rev-vdW-DF2": -0.04, "RPBE": 1.0, "ωB97M-V": -0.3}, "agreement": "The slab's 4 methods with dispersion agree on the sign, and span 0.26 eV, or 96% of r²SCAN+rVV10's value. RPBE, without dispersion, has the opposite sign to r²SCAN+rVV10.", "zero_point_term_to_add_eV": {"r²SCAN+rVV10": 0.03}}, {"quantity": "largest rise", "definition": "Each method's own largest rise from one state to a later one, between the reactants and the products, among the path's states that it calculated. In r²SCAN+rVV10 it's from the path's start to the saddle.", "eV": {"r²SCAN+rVV10": 0.21, "HSE06-D3(BJ)": 0.26, "rev-vdW-DF2": 0.28, "RPBE": 1.0, "ωB97M-V": 0.19}, "agreement": "The slab's 4 methods with dispersion span 0.09 eV, or 43% of r²SCAN+rVV10's value.", "zero_point_term_to_add_eV": {"r²SCAN+rVV10": 0.01}}, {"quantity": "adsorption energy", "definition": "The energy of intermediate 1 less that of the reactants apart. It's negative where the gas binds. That state is a chemically bound adduct, with Si82–F67 formed. Only places near the reacting sites were searched.", "eV": {"r²SCAN+rVV10": -0.71, "HSE06-D3(BJ)": -0.79, "rev-vdW-DF2": -0.41, "RPBE": 0.57, "ωB97M-V": -0.69}, "agreement": "The slab's 4 methods with dispersion agree on the sign, and span 0.38 eV, or 54% of r²SCAN+rVV10's value. RPBE, without dispersion, has the opposite sign to r²SCAN+rVV10.", "zero_point_term_to_add_eV": {"r²SCAN+rVV10": 0.05}}, {"quantity": "reaction energy", "definition": "The energy of the products apart less that of the reactants apart. It's negative where the step releases energy. The surface after was relaxed from this path's end, and may not be in its lowest form.", "eV": {"r²SCAN+rVV10": -0.95, "HSE06-D3(BJ)": -0.63, "rev-vdW-DF2": -0.31, "RPBE": 0.42, "ωB97M-V": -0.89}, "agreement": "The slab's 4 methods with dispersion agree on the sign, and span 0.64 eV, or 67% of r²SCAN+rVV10's value. RPBE, without dispersion, has the opposite sign to r²SCAN+rVV10.", "zero_point_term_to_add_eV": {"r²SCAN+rVV10": 0.02}}, {"quantity": "energy of the deepest bound state that a separate search found", "definition": "From the reactants apart. The potential proposed it, and DFT relaxed it. The way into it wasn't calculated. In it the exchange is done, and the molecule that is to leave is still adsorbed. It has the bonds Pb24–Cl84 2.97, F67–Si82 1.61, Si82–Cl83 2.08, Si82–C85 1.83 and Si82–C89 1.84 Å.", "eV": {"r²SCAN+rVV10": -1.58, "HSE06-D3(BJ)": -1.4, "rev-vdW-DF2": -0.92, "RPBE": 0.37, "ωB97M-V": -1.58}, "agreement": "The slab's 4 methods with dispersion agree on the sign, and span 0.66 eV, or 42% of r²SCAN+rVV10's value. RPBE, without dispersion, has the opposite sign to r²SCAN+rVV10."}, {"quantity": "rise from that state", "definition": "The energy of the leaving gas and the surface after the step, less that state's. It is the leaving molecule's desorption (with any later settling of the surface), after the exchange, from the most strongly bound state that a separate search found. It matters only if the molecule reaches that state. The other values count from the path's own states.", "eV": {"r²SCAN+rVV10": 0.63, "HSE06-D3(BJ)": 0.77, "rev-vdW-DF2": 0.6, "RPBE": 0.04, "ωB97M-V": 0.68}, "agreement": "The slab's 4 methods with dispersion span 0.17 eV, or 27% of r²SCAN+rVV10's value."}], "rate_constants": {"about": "log₁₀ of rates in s⁻¹ over one saddle at one site, by harmonic transition-state theory. Each takes its method's energies, and r²SCAN+rVV10's quantum vibrations of the atoms that the zero-point terms cover, with those under 50 cm⁻¹ raised to that. The spread is that of the methods with dispersion. It isn't the whole error, since tunnelling, other paths, anharmonic motion and the other atoms' entropy are left out. None is given where a barrier is too low for the theory, or from a molecule that the method binds by under 3kT. They haven't been checked against measurements, and aren't rates of growth or etching.", "tables": [{"of": "From the gas over the saddle. It's for a free site and an ideal gas at 1 Torr, and holds while adsorbed molecules mostly desorb again. None is given where they would mostly fill the site.", "rates": [{"celsius": 150, "log10_per_second": {"r²SCAN+rVV10": 2.7, "HSE06-D3(BJ)": 2.7, "rev-vdW-DF2": 0.0, "RPBE": -12.4, "ωB97M-V": 3.1}, "spread_in_decades": 3.1}, {"celsius": 250, "log10_per_second": {"r²SCAN+rVV10": 2.3, "HSE06-D3(BJ)": 2.2, "rev-vdW-DF2": 0.1, "RPBE": -9.9, "ωB97M-V": 2.6}, "spread_in_decades": 2.5}, {"celsius": 350, "log10_per_second": {"r²SCAN+rVV10": 2.0, "HSE06-D3(BJ)": 2.0, "rev-vdW-DF2": 0.2, "RPBE": -8.2, "ωB97M-V": 2.3}, "spread_in_decades": 2.1}]}, {"of": "From the path's start over the saddle. The molecule can desorb instead, so this doesn't rank gases by how readily they react.", "rates": [{"celsius": 150, "log10_per_second": {"r²SCAN+rVV10": 9.2, "HSE06-D3(BJ)": 8.7, "rev-vdW-DF2": 8.4, "RPBE": null, "ωB97M-V": 9.4}, "spread_in_decades": 1.0}, {"celsius": 250, "log10_per_second": {"r²SCAN+rVV10": 9.7, "HSE06-D3(BJ)": 9.3, "rev-vdW-DF2": 9.0, "RPBE": null, "ωB97M-V": 9.9}, "spread_in_decades": 0.9}, {"celsius": 350, "log10_per_second": {"r²SCAN+rVV10": 10.0, "HSE06-D3(BJ)": 9.7, "rev-vdW-DF2": 9.5, "RPBE": null, "ωB97M-V": 10.2}, "spread_in_decades": 0.7}]}]}, "notes": ["Where two minima follow each other on the path, the saddle between them wasn't located. They can differ in conformation or in bonding."], "states": {"about": "All of these are r²SCAN+rVV10's, unless a key names another method. An atom's number is its place in the cell, and a bonded neighbour is any atom within about 1.3 times the sum of the covalent radii, which at a saddle can be a mere contact. Energies count from the surface before the step, with any arriving gas far away. An imaginary wavenumber is from DFT's curvature along a direction that the optimiser's model gave, so its size is a lower limit. A slab's gap and edges are those of the whole thin slab at its k-points, surface states and underside included, so they aren't the material's own. Where a molecule has no bound empty level, its LUMO is a state of its box. The dipole is the whole cell's, and is positive where its positive end is on top.", "in_order": [{"state": "the surface before the step", "is": "a minimum", "bonded_neighbours_Å": {"Pb26": "F46 2.46, F64 2.48, F66 2.49, F72 2.50, F51 2.57, F37 2.57, F59 2.57", "F67": "Pb27 2.49, Pb23 2.49, Pb20 2.50"}, "bader_charges_e": {"Pb26": 1.61, "F67": -0.81}, "gap_eV": {"r²SCAN+rVV10": 4.77, "HSE06-D3(BJ)": 5.63}, "band_edges_from_the_vacuum_eV": {"r²SCAN+rVV10": {"highest_filled": -6.68, "lowest_empty": -1.91}, "HSE06-D3(BJ)": {"highest_filled": -7.22, "lowest_empty": -1.59}}, "dipole_e_Å": 0.02}, {"state": "the arriving gas", "is": "a molecule of SiC₂H₆Cl₂", "lengths_Å": {"Si82–Cl84": 2.06}, "bonded_neighbours_Å": {"Si82": "C85 1.85, C89 1.85, Cl83 2.06, Cl84 2.06", "Cl84": "Si82 2.06"}, "bader_charges_e": {"Si82": 2.97, "Cl84": -0.79}, "homo_lumo_gap_eV": {"r²SCAN+rVV10": 7.34, "HSE06-D3(BJ)": 7.61}}, {"state": "the path's start", "is": "a minimum", "energy_eV": -0.48, "lengths_Å": {"Cl84–Pb26": 4.16, "Si82–F67": 3.21, "Si82–Cl84": 2.07}, "bonded_neighbours_Å": {"Pb26": "F46 2.46, F66 2.49, F64 2.49, F72 2.50, F51 2.55, F37 2.56, F59 2.58", "F67": "Pb27 2.44, Pb23 2.44, Pb20 2.51", "Si82": "C89 1.85, C85 1.86, Cl83 2.07, Cl84 2.07", "Cl84": "Si82 2.07"}, "bader_charges_e": {"Pb26": 1.61, "F67": -0.81, "Si82": 2.96, "Cl84": -0.79, "sum over the atoms from the gas": 0.01}, "gap_eV": {"r²SCAN+rVV10": 4.75, "HSE06-D3(BJ)": 5.61}, "dipole_e_Å": 0.36}, {"state": "the saddle", "is": "a saddle", "energy_eV": -0.27, "lengths_Å": {"Cl84–Pb26": 3.86, "Si82–F67": 2.15, "Si82–Cl84": 2.12}, "angles_deg": {"Si82–Cl84–Pb26": 149, "Cl84–Si82–F67": 79}, "imaginary_wavenumber_per_cm": 132, "bonded_neighbours_Å": {"Pb26": "F46 2.44, F64 2.48, F66 2.48, F72 2.49, F37 2.55, F59 2.58", "F67": "Si82 2.15, Pb27 2.56, Pb23 2.57", "Si82": "C85 1.87, C89 1.87, Cl83 2.12, Cl84 2.12, F67 2.15", "Cl84": "Si82 2.12"}, "bader_charges_e": {"Pb26": 1.61, "F67": -0.84, "Si82": 2.96, "Cl84": -0.78}, "gap_eV": {"r²SCAN+rVV10": 4.75, "HSE06-D3(BJ)": 5.64}, "dipole_e_Å": -0.09}, {"state": "intermediate 1", "is": "a minimum", "energy_eV": -0.71, "lengths_Å": {"Cl84–Pb26": 4.57, "Si82–F67": 1.66, "Si82–Cl84": 2.35}, "bonded_neighbours_Å": {"Pb26": "F46 2.42, F64 2.46, F66 2.47, F37 2.50, F72 2.52, F59 2.54", "F67": "Si82 1.66", "Si82": "F67 1.66, C89 1.86, C85 1.86, Cl83 2.34, Cl84 2.35", "Cl84": "Si82 2.35, Pb27 2.95"}, "bader_charges_e": {"Pb26": 1.61, "F67": -0.91, "Si82": 2.98, "Cl84": -0.75}, "gap_eV": {"r²SCAN+rVV10": 4.69, "HSE06-D3(BJ)": 5.54}, "dipole_e_Å": -0.24, "other_bonds_since_the_reactants": "Pb23–Cl83 and Pb27–Cl84 formed, and Pb20–F67 parted"}, {"state": "the path's end", "is": "no minimum, but the point to which the atoms were dragged", "energy_eV": -1.36, "lengths_Å": {"Cl84–Pb26": 3.0, "Si82–F67": 1.62, "Si82–Cl84": 4.36}, "other_bonds_since_the_reactants": "Pb24–Cl84 and Pb27–Cl84 formed, and Pb20–F67 and Pb23–F67 parted"}, {"state": "the surface after the step", "is": "a minimum", "lengths_Å": {"Cl84–Pb26": 3.08}, "bonded_neighbours_Å": {"Pb26": "F37 2.37, F64 2.43, F46 2.44, F66 2.45, F72 2.49, F59 2.62", "Cl84": "Pb24 2.93"}, "bader_charges_e": {"Pb26": 1.55, "Cl84": -0.74}, "gap_eV": {"r²SCAN+rVV10": 4.45, "HSE06-D3(BJ)": 5.17}, "band_edges_from_the_vacuum_eV": {"r²SCAN+rVV10": {"highest_filled": -6.63, "lowest_empty": -2.17}, "HSE06-D3(BJ)": {"highest_filled": -7.11, "lowest_empty": -1.95}}, "dipole_e_Å": 0.06, "other_bonds_since_the_reactants": "Pb12–F64, Pb12–F72 and Pb24–Cl84 formed, and Pb19–F72, Pb24–F64 and Pb26–F51 parted"}, {"state": "the leaving gas", "is": "a molecule of SiC₂H₆ClF", "lengths_Å": {"Si82–F67": 1.6}, "bonded_neighbours_Å": {"F67": "Si82 1.60", "Si82": "F67 1.60, C89 1.84, C85 1.84, Cl83 2.06"}, "bader_charges_e": {"F67": -0.87, "Si82": 3.08}, "homo_lumo_gap_eV": {"r²SCAN+rVV10": 7.43, "HSE06-D3(BJ)": 7.72}}]}, "structures": {"about": "Positions in Å of the reacting groups and the atoms that hold them, with the vacuum along +z. The minima and saddles are r²SCAN+rVV10's. The slab is periodic in its plane, so two bonded atoms may be printed a cell apart.", "the path's start": "Pb20 8.33 7.22 13.41; Pb23 10.45 10.81 13.36; Pb24 2.08 10.83 13.38; Pb26 4.16 7.21 13.40; Pb27 6.22 10.81 13.36; F37 2.08 8.41 12.50; F46 4.16 7.21 10.94; F51 6.22 8.41 12.50; F59 4.16 4.79 12.50; F64 4.14 9.62 14.02; F66 2.08 6.01 14.06; F67 8.33 9.69 13.84; F72 6.25 6.00 14.04; Si82 8.32 9.81 17.04; Cl83 10.01 8.83 16.34; Cl84 6.65 8.81 16.33; C85 8.31 11.59 16.51; H86 7.41 11.86 15.96; H87 8.35 12.21 17.41; H88 9.18 11.85 15.90; C89 8.31 9.60 18.88; H90 8.31 8.55 19.16; H91 9.20 10.07 19.31; H92 7.42 10.07 19.31", "the saddle": "Pb20 8.33 7.16 13.43; Pb23 10.47 10.82 13.38; Pb24 2.08 10.84 13.36; Pb26 4.16 7.21 13.40; Pb27 6.19 10.82 13.38; F37 2.08 8.38 12.50; F46 4.18 7.22 10.97; F51 6.32 8.47 12.50; F59 4.14 4.79 12.51; F64 4.13 9.63 13.94; F66 2.08 6.01 14.03; F67 8.33 9.85 14.40; F72 6.26 5.99 13.96; Si82 8.33 9.69 16.55; Cl83 10.13 8.68 16.08; Cl84 6.52 8.69 16.08; C85 8.33 11.56 16.43; H86 7.45 11.93 15.90; H87 8.34 11.99 17.43; H88 9.20 11.93 15.89; C89 8.32 9.33 18.38; H90 8.32 8.26 18.59; H91 9.21 9.76 18.85; H92 7.44 9.77 18.85", "the surface after the step": "Pb20 8.39 7.18 13.21; Pb23 10.44 10.89 13.33; Pb24 2.09 10.81 13.37; Pb26 4.07 7.26 13.26; Pb27 6.15 10.88 13.26; F37 2.12 8.41 12.55; F46 3.95 7.09 10.83; F51 7.71 9.24 12.20; F59 4.13 4.74 12.52; F64 4.77 9.27 12.09; F66 2.06 6.03 13.94; F72 6.26 6.74 12.21; Cl84 4.09 9.67 15.18", "the deeper bound state": "Pb24 2.08 10.82 13.38; Pb26 4.07 7.26 13.26; F37 2.10 8.41 12.56; F46 3.96 7.10 10.81; F59 4.13 4.75 12.53; F64 4.77 9.27 12.11; F66 2.05 6.02 13.99; F67 6.32 6.87 15.43; F72 6.26 6.74 12.19; Si82 7.09 7.48 16.71; Cl83 7.95 9.25 16.05; Cl84 4.08 9.64 15.22; C85 5.85 7.86 18.01; H86 5.34 6.94 18.33; H87 6.32 8.31 18.88; H88 5.10 8.55 17.60; C89 8.44 6.31 17.12; H90 9.13 6.19 16.27; H91 9.02 6.66 17.97; H92 8.03 5.32 17.37"}, "notes_on_the_results": {"doubts": ["With a first anionic ligand this site rebuilds locally, which in three cases gained only 0.1 to 0.2 eV in r²SCAN+rVV10. The other methods probably differ mostly over that, and not over the exchange. The vacancy rebuilds likewise.", "Another proposed path, which might be lower, came to nothing in DFT. It reacted in another way first.", "One of the potential's lowest adsorbed complexes reacted as DFT relaxed it, by this step or another, so there may be a way with no barrier."]}, "run_times": ["search for a molecule's low forms with the learned potential OrbMol-v2, 2 runs (11 atoms): 19 s each on 8 vCPUs (AMD EPYC).", "search for the step's paths with the learned potential PET-MAD and D3(BJ) (92 atoms): 5,456 s on 16 vCPUs (AMD EPYC).", "r²SCAN+rVV10 relaxation, with the learned potential PET-MAD choosing the steps, 12 runs (81 to 92 atoms): 27 to 244 s each on 16 vCPUs (AMD EPYC, Intel Xeon, Intel Xeon 6975P-C, Intel Xeon Platinum 8488C).", "r²SCAN+rVV10 single point, with a search for lower electronic states, 16 runs (81 to 92 atoms): 49 to 183 s each on 16 vCPUs (AMD EPYC, AMD EPYC 9755, Intel Xeon, Intel Xeon 6975P-C, Intel Xeon Platinum 8488C).", "r²SCAN+rVV10 relaxation of a molecule in the DFT code, with the learned potential PET-MAD choosing the steps, 3 runs (11 atoms): 19 to 59 s each on 8 vCPUs (AMD EPYC, Intel Xeon).", "r²SCAN+rVV10 single point of a molecule in the DFT code, with a search for lower electronic states, 5 runs (11 atoms): 25 to 40 s each on 8 vCPUs (AMD EPYC).", "r²SCAN+rVV10 search for saddles and their ends in the DFT code, with the learned potential PET-MAD choosing the steps (92 atoms): 3,911 s on 16 vCPUs (AMD EPYC 9755).", "rev-vdW-DF2 single point of a molecule in the DFT code, with a search for lower electronic states, 4 runs (11 atoms): 25 to 32 s each on 8 vCPUs (AMD EPYC).", "RPBE single point of a molecule in the DFT code, with a search for lower electronic states, 4 runs (11 atoms): 14 to 21 s each on 8 vCPUs (AMD EPYC).", "HSE06-D3(BJ) single point of a molecule in the DFT code, with a search for lower electronic states, 4 runs (11 atoms): 33 to 48 s each on 8 vCPUs (AMD EPYC).", "ωB97M-V single point of a molecule in the DFT code, with a search for lower electronic states, 2 runs (11 atoms): 91 to 112 s each on 8 vCPUs (AMD EPYC).", "rev-vdW-DF2 single point, with a search for lower electronic states, 3 runs (81 to 92 atoms): 28 to 78 s each on 16 vCPUs (AMD EPYC, Intel Xeon 6975P-C).", "RPBE single point, with a search for lower electronic states, 3 runs (81 to 92 atoms): 20 to 72 s each on 16 vCPUs (AMD EPYC, Intel Xeon 6975P-C, Intel Xeon Platinum 8488C).", "HSE06-D3(BJ) single point, with a search for lower electronic states (81 atoms): 15 s on one H200.", "ωB97M-V single point, with a search for lower electronic states (81 atoms): 24 s on one H200.", "rev-vdW-DF2 single points on 4 structures in the DFT code, with a search for lower electronic states (92 atoms): 553 s on 16 vCPUs (Intel Xeon).", "RPBE single points on 4 structures in the DFT code, with a search for lower electronic states (92 atoms): 103 s on 16 vCPUs (AMD EPYC).", "HSE06-D3(BJ) single points on 4 structures in the DFT code, with a search for lower electronic states (92 atoms): 118 s on one H100.", "ωB97M-V single points on 4 structures in the DFT code, with a search for lower electronic states (92 atoms): 134 s on one H100.", "r²SCAN+rVV10 force constants by finite differences in the DFT code, 5 runs (81 to 92 atoms): 234 to 1,241 s each on 16 vCPUs (AMD EPYC).", "r²SCAN+rVV10 force constants by finite differences in the DFT code, 2 runs (11 atoms): 260 to 303 s each on 8 vCPUs (AMD EPYC).", "search for bound states with the learned potential PET-MAD and D3(BJ) (92 atoms): 330 s on 16 vCPUs (AMD EPYC).", "HSE06-D3(BJ) single point, with a search for lower electronic states, 2 runs (81 to 92 atoms): 13 to 16 s each on one H100.", "ωB97M-V single point, with a search for lower electronic states, 2 runs (81 to 92 atoms): 26 to 30 s each on one H100.", "search for low forms with the learned potential PET-MAD and D3(BJ) (81 atoms): 957 s on 16 vCPUs (AMD EPYC).", "r²SCAN+rVV10 relaxation of a molecule in the DFT code, with the learned potential OrbMol-v2 choosing the steps, 2 runs (11 atoms): 19 to 20 s each on 16 vCPUs (AMD EPYC).", "a run of the DFT code that needed more memory, 2 runs (11 atoms): 52 to 53 s each on 8 vCPUs (AMD EPYC).", "ωB97M-V single point of a molecule in the DFT code, with a search for lower electronic states, 2 runs (11 atoms): 19 to 21 s each on one H200."]}